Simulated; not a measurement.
{"formula": "La2Hf2O5S2", "space_group": "I4/mmm", "property": "Seebeck coefficient against doping and temperature", "of": {"carriers": "electrons"}, "method": {"name": "Boltzmann equation at a constant relaxation time, on HSE06's bands with spin–orbit coupling, as our own script fitted them to its levels and r²SCAN's", "program": "The DFT code and BoltzTraP2 26.3.1", "known_error": "In our only tests with gaps over 1 eV in r²SCAN, on three oxides and TiCoSb, whose gaps reach 2.2 eV, it fell short of all 14 measured coefficients, typically by a third. Our checks add no k-points between the lines that a note describes, so a value can occasionally be off by several times what they show, above all where many bands cross near an edge, as in a supercell."}, "notes": ["Each mass is that of one parabolic band with as many electrons and the same conductivity or Seebeck coefficient.", "While one sign of carrier conducts, the coefficient depends on how the relaxation time changes with energy, and not on its length. The second set of values has scattering in proportion to the density of states, which in doped crystals missed measurements by more, nearly always falling short, and sometimes had the wrong sign.", "The highest power factor is sought among the dopings of 10¹⁷ to 10²¹ per cm³ that give the coefficient the carriers' own sign, and leave the Fermi level within 0.5 eV of the gap.", "Doping only moves the Fermi level in the static crystal's bands, which is crude at 10²¹ per cm³. Phonon drag and polarons are left out, and whether the crystal can be so doped or so heated isn't calculated.", "The remaining notes are on the crystal's structure and ground state.", "The gap in r²SCAN is typically 20 to 30% too narrow, by our tests."], "caution": "Some of these results are doubtful; see the notes after them.", "structure": {"cell": {"a": 4.028, "c": 24.096}, "sites": [["La", "4e", 0, 0, 0.33], ["Hf", "4e", 0, 0, 0.0803], ["O", "2a", 0, 0, 0], ["O", "8g", 0, 0.5, 0.1019], ["S", "4e", 0, 0, 0.204]], "relaxed_in": "r²SCAN", "starting_structure": "a calculated one, made by putting other elements into a structure from the Materials Project or the Crystallography Open Database and relaxing it with the learned potential PET-OMat"}, "values": {"net_doping_per_cm3": [1e+18, 1e+19, 1e+20, 1e+21], "seebeck_coefficient_microvolt_per_K": {"300 K": [-474, -276, -88, null], "600 K": [-535, -337, -142, null], "900 K": [-571, -372, -176, null]}, "seebeck_coefficient_with_scattering_by_density_of_states_microvolt_per_K": {"300 K": [-466, -270, -85, null], "600 K": [-529, -331, -136, null], "900 K": [-564, -365, -168, null]}, "seebeck_coefficient_by_axis_microvolt_per_K": {"a": {"300 K": [-474, -276, -89, null], "600 K": [-535, -337, -142, null], "900 K": [-571, -372, -176, null]}, "c": {"300 K": [null, null, null, null], "600 K": [null, null, null, null], "900 K": [null, null, null, null]}}, "conductivity_over_relaxation_time_1e18_per_ohm_m_s": {"300 K": [0.049, 0.49, 4.7, null], "600 K": [0.047, 0.47, 4.6, null], "900 K": [0.046, 0.46, 4.5, null]}, "conductivity_over_relaxation_time_by_axis_1e18_per_ohm_m_s": {"a": {"300 K": [0.073, 0.73, 7.1, null], "600 K": [0.071, 0.71, 6.9, null], "900 K": [0.069, 0.69, 6.7, null]}, "c": {"300 K": [null, null, null, null], "600 K": [null, null, null, null], "900 K": [null, null, null, null]}}, "fermi_level_above_the_conduction_band_bottom_eV": {"300 K": [-0.08, -0.02, 0.08, null], "600 K": [-0.21, -0.09, 0.07, null], "900 K": [-0.35, -0.17, 0.04, null]}, "conductivity_mass_in_electron_masses": {"300 K": [0.58, 0.58, 0.6, null], "600 K": [0.6, 0.6, 0.61, null], "900 K": [0.61, 0.61, 0.63, null]}, "seebeck_mass_in_electron_masses": {"300 K": [0.86, 0.84, 0.67, null], "600 K": [0.69, 0.68, 0.61, null], "900 K": [0.61, 0.6, 0.56, null]}, "highest_power_factor_over_relaxation_time_1e10_W_per_m_K2_s": {"300 K": 4.9, "600 K": 9.5, "900 K": 14}, "doping_at_that_power_factor_per_cm3": {"300 K": 4e+19, "600 K": 7e+19, "900 K": 1e+20}, "seebeck_coefficient_at_that_power_factor_microvolt_per_K": {"300 K": -166, "600 K": -170, "900 K": -169}, "gap_of_these_bands_eV": 3.21}, "ground_state": {"method": "r²SCAN", "program": "dft", "energy_above_hull_meV_per_atom": 0, "magnetic_order": "none"}, "notes_on_the_results": {"notes": ["The bands are r²SCAN's, corrected by a fit to HSE06's own levels at 36 k-points. Near the edges the fit misses a point that is left out of it by about 2 meV, on average.", "The bands have a gap of 3.21 eV, against a gap of 2.60 eV in r²SCAN with spin–orbit coupling. HSE06 places f bands only roughly, so these results would be unreliable if the narrow f bands of La lay near a band edge, which this calculation doesn't tell.", "The sums count the calculated bands' states within 1.2 eV of the band edges, with BoltzTraP2's limit on the Fermi function's argument (fd._FD_XMAX) set to 60. For the second set, our script finds the mean squared velocity at each energy in bins of 0.005 meV, on up to eight randomly shifted k-meshes.", "BoltzTraP2 interpolated the bands from 184 k-points that symmetry leaves distinct, and misses further points near the edges by about 1 meV. The crystal's lattice planes lie up to 12.0 Å apart, so each k-point near a band edge was put on a line of 12 across the zone, at right angles to those planes. As a check, the sums were repeated with lines of half as many, and with a Fourier series that is smoother from one line to the next, each time with other random shifts. That changes the given tables of Seebeck coefficients and conductivities by 1% or less, with a coefficient's size taken as at least 86 μV/K and at most 500. The values along an axis are null wherever it conducts under 2% as well as the best, since the fit's errors of a few meV can exceed the bands' own dispersion along it.", "A Seebeck coefficient is also null where the Fermi level would lie over 0.5 eV beyond the gap, which wasn't calculated.", "The values without an axis are for grains of all orientations side by side. It can conduct under 5% as well along c as it does at best, so the coefficient there is of little use."]}, "run_times": {"this_property": ["r²SCAN+SOC single point with band energies, 4 runs (11 atoms, 49 k-points): from 11 s (bands at 27 k-points) to 16 s (bands at 52 k-points) on 16 vCPUs (AMD EPYC), summing to 52 s.", "r²SCAN+SOC single point with band energies (11 atoms, 49 k-points, bands at 6 k-points): 13 s on 4 vCPUs (AMD EPYC).", "Gaussian-process model of a hybrid's correction to the bands, 3 runs: 1 s each on 4 vCPUs (Intel Xeon), summing to 3 s.", "HSE06+SOC single point with band energies, 2 runs (11 atoms, 25 k-points, light settings): 66 s (bands at 12 k-points) and 76 s (bands at 18 k-points) on 16 vCPUs (AMD EPYC).", "r²SCAN+SOC single point with band energies (11 atoms, 49 k-points, bands at 80 k-points): 40 s on 16 vCPUs (Intel Xeon).", "BoltzTraP2, band interpolation and Boltzmann transport, 3 runs (11 atoms, 9 bands): from 12 s to 16 s (both of those: 184 irreducible k-points) on 4 vCPUs (AMD EPYC), summing to 41 s.", "Together these used 66 vCPU-minutes."]}}